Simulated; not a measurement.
{"formula": "Cu(IO3)2", "space_group": "P2_1", "property": "spontaneous polarisation and its reversal", "method": {"name": "r²SCAN, with a search for a non-polar structure from which the Berry phase could be followed, at 0 K", "program": "The DFT code, with our own scripts for that search", "known_error": "The error of these figures isn't known, since our tests against measurement counted no such run."}, "notes": ["Of six far references that were found, DFT was given only the two that a learned potential, PET-OMat, chose after relaxing each itself. No value here is the potential's.", "References were sought only in the cell of the crystal's magnetic order. An antipolar order that needs a larger cell wasn't tried, and could lie far lower, even below the crystal.", "The search can miss a real ferroelectric, as in our tests it did NaNO₂, which reverses by turning its groups.", "The values leave out spin–orbit coupling.", "The remaining notes are on the crystal's structure and ground state.", "r²SCAN can choose the wrong magnetic order, or give one to a crystal that really has none."], "caution": "Some of these results are doubtful; see the notes after them.", "structure": {"cell": {"a": 5.598, "b": 5.124, "c": 9.278, "beta": 96.77}, "sites": [["Cu", "2a", 0.2193, 0, 0.2457], ["I", "2a", 0.2573, 0.0842, 0.9018], ["I", "2a", 0.2663, 0.5948, 0.5676], ["O", "2a", 0.0212, 0.7888, 0.6203], ["O", "2a", 0.0893, 0.3176, 0.7761], ["O", "2a", 0.1407, 0.1984, 0.067], ["O", "2a", 0.3477, 0.8019, 0.4189], ["O", "2a", 0.4574, 0.7519, 0.0869], ["O", "2a", 0.4991, 0.725, 0.7052]], "relaxed_in": "r²SCAN", "starting_structure": "a calculated one from the Materials Project"}, "values": {"spontaneous_polarisation_μC_per_cm2": null, "switching_barrier_upper_bound_meV_per_atom": null, "polar_well_depth_upper_bound_meV_per_atom": null, "ideal_switching_field_upper_bound_MV_per_cm": null}, "ground_state": {"method": "r²SCAN", "program": "dft", "energy_above_hull_meV_per_atom": 0, "magnetic_order": "antiferromagnetic"}, "notes_on_the_results": {"notes": ["This run failed a check, so its figures are only in these notes, as calculated, and aren't given as values. The non-polar structure that was found is so distant that, without a firm path to it, it says little of the polar well.", "No polarisation or barrier is given. The reference is a non-polar structure halfway to the reversed crystal, but a point on the way to it came out with no gap, or one under 0.15 eV, which in a magnet may be a failing of the calculation. Each atom is taken straight to a nearby place of its kind in the reversed copy, so routes on which a group turns far, and most on which layers slide, aren't tried.", "Relaxed with its symmetry held, the reference has space group P2_12_12, and came out 204 meV per atom above the crystal.", "With its own axes and origin, it has a = 5.255 Å, b = 5.751 Å and c = 8.487 Å, with Cu at 2a (0, 0, 0.2466), I at 2a (0, 0, 0.898), I at 2b (0, 0.5, 0.5756), O at 4c (0.1244, 0.8122, 0.0599), O at 4c (0.1767, 0.6828, 0.7261) and O at 4c (0.1926, 0.8049, 0.3905).", "Another reference, in space group P-1, lies 209 meV per atom above the crystal. It gives no polarisation, since a point on the way to it came out with no gap, or one under 0.15 eV, which in a magnet may be a failing of the calculation.", "The lowest reference did relax, but we give no depth for the polar well where a calculation on its route failed or is in doubt.", "The search found only far references, which take a large shear, or a shift of over 1.2 Å for some atom or 0.56 Å as a root mean square. A real crystal may well not switch by so long a route.", "The remaining notes are on the crystal's structure and ground state.", "Without a U, the gap in r²SCAN of a compound with moments on an open d shell can be several times too narrow."]}, "run_times": {"this_property": ["The learned potential PET-OMat, screening of polarisation-switching paths (36 atoms, 6 paths): 49 s on 4 vCPUs (Intel Xeon).", "r²SCAN relaxation, 5 runs (36 atoms, spin-polarised): from 22 s (24 k-points, 2 steps) to 1.8 min (18 k-points, 30 steps) on 16 vCPUs (AMD EPYC), summing to 5.5 min.", "r²SCAN single point (36 atoms, 80 k-points, spin-polarised): 51 s on 16 vCPUs (AMD EPYC).", "r²SCAN single point with band energies, 6 runs (36 atoms, spin-polarised): from 46 s (80 k-points, bands at 15 k-points) to 3.0 min (100 k-points, bands at 85 k-points) on 16 vCPUs (AMD EPYC), summing to 9.5 min.", "r²SCAN single point with Berry-phase polarisation, 17 runs (36 atoms, 50 k-points, spin-polarised): 3.2 to 8.8 min each on 16 vCPUs (AMD EPYC), summing to 1.7 h.", "r²SCAN single point with Berry-phase polarisation, with its SCF unconverged, 2 runs (36 atoms, 50 k-points, spin-polarised): 5.0 to 5.3 min each on 16 vCPUs (AMD EPYC).", "r²SCAN single point with Berry-phase polarisation, stopped by an error, 2 runs (36 atoms, 50 k-points, spin-polarised): 5.1 min each on 16 vCPUs (AMD EPYC).", "Together these used 36 vCPU-hours."]}}